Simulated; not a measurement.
{"formula": "Mg2MnSbO6", "space_group": "P1", "property": "piezoelectric response", "method": {"name": "r²SCAN+U (U = 1.7 eV on Mn), from the Berry phases and stresses of strained cells, the Born charges and the vibrations at Γ, at 0 K, with those charges from Berry phases, and with the electronic permittivity in HSE06, in its magnetic order", "program": "dft", "known_error": "In our tests of r²SCAN on three crystals like wurtzite, d₃₃ was 2 to 20% from the measured one, and a soft crystal's coefficients, or those whose electrons' and atoms' parts largely cancel, can be much further off; none of those tests was on a magnet."}, "notes": ["Perturbation theory here doesn't take r²SCAN with spin, so the electronic permittivity, on which k² and g rest in part, is HSE06's. In our tests HSE06's electronic permittivity was 5% below the measured one in MnO, and 7 to 25% below PBEsol+U's in four oxides.", "The coefficients are the independent ones of one domain, in Voigt's notation, with x along a and y in the plane of a and b. e is for a held strain, and d for a free crystal. Both change sign in the inverted crystal.", "The values leave out spin–orbit coupling.", "The remaining notes are on the crystal's structure and ground state.", "In our tests on oxides, the gap in r²SCAN with a U missed measured ones by 0.5 eV on average, and was about as often too wide as too narrow.", "r²SCAN+U can choose the wrong magnetic order, or give one to a crystal that really has none."], "caution": "The crystal's structure or ground state is in some doubt; see the notes after the results.", "structure": {"cell": {"a": 5.055, "b": 5.168, "c": 5.387, "alpha": 62.7, "beta": 89.8, "gamma": 61.85}, "sites": [["Mg", "1a", 0, 0, 0], ["Mg", "1a", 0.489, 0.0121, 0.4915], ["Mn", "1a", 0.2791, 0.4364, 0.8679], ["Sb", "1a", 0.7853, 0.427, 0.3775], ["O", "1a", 0.0717, 0.2542, 0.1622], ["O", "1a", 0.1757, 0.2538, 0.6681], ["O", "1a", 0.4016, 0.5271, 0.1578], ["O", "1a", 0.5609, 0.5343, 0.6638], ["O", "1a", 0.6958, 0.8909, 0.1874], ["O", "1a", 0.8801, 0.9565, 0.654]], "relaxed_in": "r²SCAN+U (U = 1.7 eV on Mn)", "starting_structure": "a calculated one from the Alexandria database"}, "values": {"largest_longitudinal_e_C_per_m2": 0.54, "largest_longitudinal_d_pC_per_N": 2.8, "largest_shear_d_pC_per_N": 6.2, "size_of_hydrostatic_d_pC_per_N": 1.5, "largest_longitudinal_g_mV_m_per_N": 26.7, "largest_thickness_coupling_k2_percent": 1.2, "largest_shear_thickness_coupling_k2_percent": 2.6, "largest_clamped_film_e31f_C_per_m2": 0.62, "largest_harvesting_figure_GPa": 3.3, "e_C_per_m2": {"e11": 0.03, "e12": 0.2, "e13": 0.03, "e14": 0.08, "e15": 0.2, "e16": -0.01, "e21": -0.01, "e22": -0.22, "e23": -0.13, "e24": 0.0, "e25": -0.08, "e26": 0.12, "e31": 0.31, "e32": 0.33, "e33": -0.32, "e34": -0.4, "e35": 0.12, "e36": -0.01}, "d_pC_per_N": {"d11": -0.2, "d12": 0.8, "d13": -0.1, "d14": 0.8, "d15": 2.2, "d16": 0.0, "d21": 0.4, "d22": -0.9, "d23": -0.4, "d24": 0.4, "d25": -0.9, "d26": 1.2, "d31": 0.9, "d32": 1.9, "d33": -1.7, "d34": -4.9, "d35": 1.0, "d36": -0.4}}, "ground_state": {"method": "r²SCAN+U", "program": "dft", "energy_above_hull_meV_per_atom": 30, "magnetic_order": "antiferromagnetic"}, "notes_on_the_results": {"notes": ["Elastic constants, with the atoms free and no field: C₁₁ = 311, C₁₂ = 127, C₁₃ = 111, C₂₂ = 275, C₂₃ = 97.5, C₃₃ = 285, C₄₄ = 85.3, C₅₅ = 96.6 and C₆₆ = 98.4 GPa, among others.", "The longitudinal e is largest in size along (x, y, z) = (−0.10, 0.41, 0.91), at −0.54 C/m². Of that, −0.19 comes from the electrons with the atoms held, and −0.35 from the atoms' shifts, to which the vibration at 446 cm⁻¹ (82% O and 17% Mg, by kinetic energy) gives −0.20.", "A plate's most nearly longitudinal thickness vibration has a coupling k² of up to 1.2%, with the plate's normal along (x, y, z) = (0.30, −0.78, 0.55). Along it, the static permittivity with the cell held is 11.5, and the stiffness against stretching is 233 GPa. A shear thickness vibration's k² is up to 2.6%, with the normal along (x, y, z) = (−0.08, −0.36, 0.93). Its motion is along (x, y, z) = (−0.13, 0.97, 0.21), with an e of 0.51 C/m² in size and a stiffness at zero field of 83.9 GPa. The static permittivity along that normal is 12.7.", "In a film that its substrate holds in the plane, the transverse coefficient e₃₁,f, which is the charge on its faces for a stretch in the plane, is up to 0.62 C/m² in size, with the film's normal along (x, y, z) = (0.00, 0.23, 0.97). With that normal, e₃₁,f is +0.62 C/m² for a stretch along (x, y, z) = (−0.05, 0.97, −0.23), against +0.47 for one across that. Of the +0.62, +0.15 comes from the electrons with the atoms held, and +0.47 from the atoms' shifts, to which the vibration at 304 cm⁻¹ (53% O and 30% Mg, by kinetic energy) gives +0.25. The harvesting figure e₃₁,f²/ε is up to 3.3 GPa, with the normal along (x, y, z) = (0.00, 0.24, 0.97), where the film's relative permittivity is 13.2.", "In size, the largest longitudinal d is 2.8 pC/N, along (x, y, z) = (−0.06, 0.39, 0.92). The largest voltage coefficient g of a plate with electrodes on its faces, which is d over the free crystal's permittivity, both along its normal, is 26.7 mV m/N, along (x, y, z) = (0.27, −0.80, 0.54). The largest shear coefficient of any cut is 6.2 pC/N in size, with the field along (x, y, z) = (0.08, −0.28, 0.96), and the shear in a plane that contains the field. The hydrostatic coefficient, which is the polarisation that an equal pressure on all sides gives, is 1.5 pC/N in size.", "For comparison, the crystal was relaxed again and calculated wholly in PBEsol, with a U of 3.9 eV on Mn. Its volume there is 0.7% larger. Its gap on the k-mesh is then 1.35 eV. That gives a largest longitudinal e of 0.55 C/m² and d of 3.2 pC/N. That relaxation, and any run in PBEsol with phonons or Berry phases, count in this record's times, but not in its values.", "The remaining notes are on the crystal's structure and ground state.", "Learned potentials relaxed some other structures of this formula and put them higher, and DFT didn't calculate them, so one may still be lower."]}, "run_times": {"this_property": ["r²SCAN+U finite-difference Γ-point phonons with their ground state (20 atoms, 80 k-points, spin-polarised): 8.3 min on 16 vCPUs (AMD EPYC).", "r²SCAN+U single point with Berry-phase polarisation, 74 runs (20 atoms, spin-polarised): from 15 s to 67 s (both of those: 144 k-points) on 16 vCPUs, summing to 41 min.", "HSE06 single point (20 atoms, 24 k-points, spin-polarised): 4.5 min on 16 vCPUs (Intel Xeon).", "HSE06 DFPT permittivity and Born charges with their ground state (20 atoms, 24 k-points, spin-polarised): 11 min on 32 vCPUs (Intel Xeon).", "PBEsol+U single point, 3 runs (20 atoms, spin-polarised): from 11 s (24 k-points, light settings) to 18 s (60 k-points) on 4 vCPUs, summing to 41 s.", "PBEsol+U single point, 2 runs (20 atoms, spin-polarised): 14 s (60 k-points) and 25 s (196 k-points) on 16 vCPUs.", "PBEsol+U search for the lowest filling of the orbitals, 2 runs (20 atoms, 18 k-points, spin-polarised, light settings): 9 to 19 s each on 4 vCPUs (Intel Xeon).", "PBEsol+U relaxation (20 atoms, 60 k-points, spin-polarised, 7 steps): 87 s on 4 vCPUs (AMD EPYC).", "PBEsol+U single point with band energies (20 atoms, 196 k-points, bands at 134 k-points, spin-polarised): 2.0 min on 4 vCPUs (AMD EPYC 9R45).", "PBEsol+U single point with band energies (20 atoms, 196 k-points, bands at 22 k-points, spin-polarised): 4 s on one H100 GPU.", "PBEsol+U DFPT Γ-point phonons, permittivity and Born charges with their ground state (20 atoms, 108 k-points, further k-points of its own for the field's response, spin-polarised): 4.8 min on 16 vCPUs (AMD EPYC).", "PBEsol+U single point with Berry-phase polarisation, 13 runs (20 atoms, 168 k-points, spin-polarised): 22 to 41 s each on 16 vCPUs, summing to 6.5 min.", "Together these used 24 vCPU-hours and 4 s of an H100."]}}